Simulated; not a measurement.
{"series": "Ions by the loss of Cl from WCl3Brₙ, in the gas", "what_changes": "the number of Br ligands, n", "about": "These values are gathered from the members' own records, and the series may have further members that aren't given here. A pair of members is compared in the methods that have both. The methods disagree on it if two put it in opposite orders, each by more than any stated margin, and it's otherwise too close to tell if one is within that margin. Signs are counted likewise. A percentage is null where the mean size is within the margin. Agreement between methods doesn't show that they're right.", "quantities": [{"quantity": "the threshold at 0 K of dissociative attachment, with the electron on what is lost, in eV", "methods_and_checks": ["A threshold is the least energy that an electron has to bring for the parts at rest, with no barrier or resonance calculated, and a negative one means that the step gives out energy. Single points in PySCF, in a triple-zeta basis with diffuse functions (quadruple zeta for CCSD(T)), on ωB97X-D3(BJ) structures, with a shared spin–orbit shift and, unless the value is vertical, zero-point energy. A member may never have been made. Each ion has the lowest form that any start reached. Other isomers weren't searched for, and may lie lower. Thresholds of attachment aren't checked against measurements."], "members": [{"member": "e⁻ + WCl3 → WCl2 + Cl⁻", "note": "The triplet of WCl2 lies too close to its quintet to be sure of its spin.", "ωB97M-V": 0.87, "PBE0-D3(BJ)": 0.92, "r²SCAN-D4": 0.95, "B2GP-PLYP-D3(BJ)": 0.99, "CCSD(T)": 0.85}, {"member": "e⁻ + WCl3Br → WCl2Br + Cl⁻", "ωB97M-V": 0.23, "PBE0-D3(BJ)": 0.35, "r²SCAN-D4": 0.47, "B2GP-PLYP-D3(BJ)": 0.44, "CCSD(T)": 0.23}, {"member": "e⁻ + WCl3Br2 → WCl2Br2 + Cl⁻", "ωB97M-V": -0.99, "PBE0-D3(BJ)": -0.78, "r²SCAN-D4": -0.71, "B2GP-PLYP-D3(BJ)": -0.66, "CCSD(T)": -0.84}], "agreement": {"margin": 0.05, "all methods": {"on_each_member's_sign": {"agree": 3, "disagree": 0}, "on_each_pair's_order": {"agree": 3, "disagree": 0}}, "PBE0-D3(BJ) against ωB97M-V": {"on_each_member's_sign": {"agree": 3, "disagree": 0}, "on_each_pair's_order": {"agree": 3, "disagree": 0}, "mean_difference": 0.127, "mean_absolute_difference_as_percent_of_the_mean_size": 18.2, "mean_absolute_difference_in_changes_between_members_as_percent_of_their_mean_size": 8.6}, "r²SCAN-D4 against ωB97M-V": {"on_each_member's_sign": {"agree": 3, "disagree": 0}, "on_each_pair's_order": {"agree": 3, "disagree": 0}, "mean_difference": 0.2, "mean_absolute_difference_as_percent_of_the_mean_size": 28.7, "mean_absolute_difference_in_changes_between_members_as_percent_of_their_mean_size": 10.8}, "B2GP-PLYP-D3(BJ) against ωB97M-V": {"on_each_member's_sign": {"agree": 3, "disagree": 0}, "on_each_pair's_order": {"agree": 3, "disagree": 0}, "mean_difference": 0.22, "mean_absolute_difference_as_percent_of_the_mean_size": 31.6, "mean_absolute_difference_in_changes_between_members_as_percent_of_their_mean_size": 11.3}, "CCSD(T) against ωB97M-V": {"on_each_member's_sign": {"agree": 3, "disagree": 0}, "on_each_pair's_order": {"agree": 3, "disagree": 0}, "mean_difference": 0.0433, "mean_absolute_difference_as_percent_of_the_mean_size": 8.1, "mean_absolute_difference_in_changes_between_members_as_percent_of_their_mean_size": 9.1}}}, {"quantity": "the threshold at 0 K of dissociative ionisation, in eV", "methods_and_checks": ["A threshold is the least energy that an electron has to bring for the parts at rest, with no barrier or resonance calculated, and a negative one means that the step gives out energy. Single points in PySCF, in a triple-zeta basis with diffuse functions (quadruple zeta for CCSD(T)), on ωB97X-D3(BJ) structures, with a shared spin–orbit shift and, unless the value is vertical, zero-point energy. A member may never have been made. Each ion has the lowest form that any start reached. Other isomers weren't searched for, and may lie lower. The check that follows covers only the members that are marked as within it. On 16 measured thresholds of dissociative ionisation (of halomethanes, three hydrides and three carbonyls), ωB97M-V is off by a mean of 0.25 eV (2.1%), which passes the limit of 3% that was set beforehand, as do its trends."], "members": [{"member": "e⁻ + WCl3 → WCl2⁺ + Cl + 2 e⁻", "ωB97M-V": 12.5, "PBE0-D3(BJ)": 12.45, "r²SCAN-D4": 12.44, "B2GP-PLYP-D3(BJ)": 12.41, "CCSD(T)": 12.35}, {"member": "e⁻ + WCl3Br → WCl2Br⁺ + Cl + 2 e⁻", "note": "The singlet of WCl2Br⁺ lies too close to its triplet to be sure of its spin.", "ωB97M-V": 12.04, "PBE0-D3(BJ)": 11.99, "r²SCAN-D4": 12.01, "B2GP-PLYP-D3(BJ)": 11.96, "CCSD(T)": 11.91}, {"member": "e⁻ + WCl3Br2 → WCl2Br2⁺ + Cl + 2 e⁻", "ωB97M-V": 10.7, "PBE0-D3(BJ)": 10.65, "r²SCAN-D4": 10.65, "B2GP-PLYP-D3(BJ)": 10.62, "CCSD(T)": 10.63}], "agreement": {"margin": 0.05, "all methods": {"on_each_member's_sign": {"agree": 3, "disagree": 0}, "on_each_pair's_order": {"agree": 3, "disagree": 0}}, "PBE0-D3(BJ) against ωB97M-V": {"on_each_member's_sign": {"agree": 3, "disagree": 0}, "on_each_pair's_order": {"agree": 3, "disagree": 0}, "mean_difference": -0.05, "mean_absolute_difference_as_percent_of_the_mean_size": 0.4, "mean_absolute_difference_in_changes_between_members_as_percent_of_their_mean_size": 0.0}, "r²SCAN-D4 against ωB97M-V": {"on_each_member's_sign": {"agree": 3, "disagree": 0}, "on_each_pair's_order": {"agree": 3, "disagree": 0}, "mean_difference": -0.0467, "mean_absolute_difference_as_percent_of_the_mean_size": 0.4, "mean_absolute_difference_in_changes_between_members_as_percent_of_their_mean_size": 1.7}, "B2GP-PLYP-D3(BJ) against ωB97M-V": {"on_each_member's_sign": {"agree": 3, "disagree": 0}, "on_each_pair's_order": {"agree": 3, "disagree": 0}, "mean_difference": -0.0833, "mean_absolute_difference_as_percent_of_the_mean_size": 0.7, "mean_absolute_difference_in_changes_between_members_as_percent_of_their_mean_size": 0.6}, "CCSD(T) against ωB97M-V": {"on_each_member's_sign": {"agree": 3, "disagree": 0}, "on_each_pair's_order": {"agree": 3, "disagree": 0}, "mean_difference": -0.117, "mean_absolute_difference_as_percent_of_the_mean_size": 1.0, "mean_absolute_difference_in_changes_between_members_as_percent_of_their_mean_size": 4.4}}}, {"quantity": "the threshold at 0 K of dissociative attachment, with the electron on what remains, in eV", "methods_and_checks": ["A threshold is the least energy that an electron has to bring for the parts at rest, with no barrier or resonance calculated, and a negative one means that the step gives out energy. Single points in PySCF, in a triple-zeta basis with diffuse functions (quadruple zeta for CCSD(T)), on ωB97X-D3(BJ) structures, with a shared spin–orbit shift and, unless the value is vertical, zero-point energy. A member may never have been made. Each ion has the lowest form that any start reached. Other isomers weren't searched for, and may lie lower. Thresholds of attachment aren't checked against measurements."], "members": [{"member": "e⁻ + WCl3 → WCl2⁻ + Cl", "note": "The methods disagree on the spin of WCl2⁻: the sextet is lower in PBE0-D3(BJ) and r²SCAN-D4, by up to 0.41 eV. The relaxed WCl2⁻ is taken as the quartet in every method.", "ωB97M-V": 2.31, "PBE0-D3(BJ)": 2.66, "r²SCAN-D4": 2.87, "B2GP-PLYP-D3(BJ)": 2.47, "CCSD(T)": 2.31}, {"member": "e⁻ + WCl3Br → WCl2Br⁻ + Cl", "ωB97M-V": 1.87, "PBE0-D3(BJ)": 1.99, "r²SCAN-D4": 2.23, "B2GP-PLYP-D3(BJ)": 2.12, "CCSD(T)": 1.81}, {"member": "e⁻ + WCl3Br2 → WCl2Br2⁻ + Cl", "note": "CCSD(T) is unsure, since its triples move it by 0.63 eV for this value.", "ωB97M-V": 0.2, "PBE0-D3(BJ)": 0.54, "r²SCAN-D4": 0.83, "B2GP-PLYP-D3(BJ)": 0.71, "CCSD(T)": 0.35}], "agreement": {"margin": 0.05, "all methods": {"on_each_member's_sign": {"agree": 3, "disagree": 0}, "on_each_pair's_order": {"agree": 3, "disagree": 0}}, "PBE0-D3(BJ) against ωB97M-V": {"on_each_member's_sign": {"agree": 3, "disagree": 0}, "on_each_pair's_order": {"agree": 3, "disagree": 0}, "mean_difference": 0.27, "mean_absolute_difference_as_percent_of_the_mean_size": 18.5, "mean_absolute_difference_in_changes_between_members_as_percent_of_their_mean_size": 10.9}, "r²SCAN-D4 against ωB97M-V": {"on_each_member's_sign": {"agree": 3, "disagree": 0}, "on_each_pair's_order": {"agree": 3, "disagree": 0}, "mean_difference": 0.517, "mean_absolute_difference_as_percent_of_the_mean_size": 35.4, "mean_absolute_difference_in_changes_between_members_as_percent_of_their_mean_size": 12.8}, "B2GP-PLYP-D3(BJ) against ωB97M-V": {"on_each_member's_sign": {"agree": 3, "disagree": 0}, "on_each_pair's_order": {"agree": 3, "disagree": 0}, "mean_difference": 0.307, "mean_absolute_difference_as_percent_of_the_mean_size": 21.0, "mean_absolute_difference_in_changes_between_members_as_percent_of_their_mean_size": 16.6}, "CCSD(T) against ωB97M-V": {"on_each_member's_sign": {"agree": 3, "disagree": 0}, "on_each_pair's_order": {"agree": 3, "disagree": 0}, "mean_difference": 0.03, "mean_absolute_difference_as_percent_of_the_mean_size": 4.8, "mean_absolute_difference_in_changes_between_members_as_percent_of_their_mean_size": 10.0}}}]}